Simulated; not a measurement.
{"formula": "Y4MgS7", "space_group": "Cm", "property": "elastic stiffness", "method": {"name": "r²SCAN, from the stresses under strains of about 1% with the atoms relaxed, at 0 K", "program": "dft", "known_error": "In our tests of r²SCAN on semiconductors and insulators without moments, the bulk modulus was typically 6% from the measured one (167 crystals), and the shear modulus 4%, mostly too high (57)."}, "notes": ["The constants are the independent ones, in Voigt's notation, with x along a and y in the plane of a and b.", "The first three moduli are a polycrystal's, as Hill's means of Reuss's and Voigt's bounds, and they give the sound speeds and the Debye temperature. The hydrostatic bulk modulus is a single crystal's, in the limit of zero pressure. The minimum conductivity is Cahill's estimate of what vibrations alone would carry in the same solid fully disordered, at high temperature, and isn't the crystal's.", "An elastically stable crystal can still have unstable vibrations.", "The remaining notes are on the crystal's structure and ground state.", "The gap in r²SCAN is typically 20 to 30% too narrow, by our tests."], "structure": {"cell": {"a": 12.589, "b": 3.804, "c": 11.485, "beta": 105.22}, "sites": [["Y", "2a", 0, 0, 0], ["Y", "2a", 0.1176, 0, 0.4375], ["Y", "2a", 0.307, 0, 0.2018], ["Y", "2a", 0.6929, 0, 0.7961], ["Mg", "2a", 0.89, 0, 0.5844], ["S", "2a", 0.0378, 0, 0.7831], ["S", "2a", 0.2718, 0, 0.6515], ["S", "2a", 0.3394, 0, 0.953], ["S", "2a", 0.5048, 0, 0.516], ["S", "2a", 0.6602, 0, 0.0577], ["S", "2a", 0.7479, 0, 0.366], ["S", "2a", 0.9636, 0, 0.2211]], "relaxed_in": "r²SCAN", "starting_structure": "a calculated one from the Materials Project"}, "values": {"bulk_modulus_GPa": 77.1, "shear_modulus_GPa": 38.6, "young_modulus_GPa": 99.2, "poisson_ratio": 0.29, "elastically_stable": true, "elastic_constants_GPa": {"C11": 126, "C12": 42.5, "C13": 55.8, "C22": 162, "C23": 45.0, "C33": 122, "C44": 28.7, "C55": 32.7, "C66": 49.0, "C15": -5.1, "C25": 1.7, "C35": -2.2, "C46": 0.3}, "density_g_per_cm3": 3.78, "hydrostatic_bulk_modulus_GPa": 76.8, "bulk_modulus_bounds_GPa": [76.8, 77.4], "shear_modulus_bounds_GPa": [37.3, 39.8], "universal_anisotropy_index": 0.35, "bulk_over_shear_modulus": 2.0, "young_moduli_along_x_y_z_GPa": [96.2, 141, 92.4], "linear_compressibilities_along_x_y_z_per_TPa": [4.66, 3.61, 4.76], "longitudinal_sound_speed_km_per_s": 5.83, "transverse_sound_speed_km_per_s": 3.19, "mean_sound_speed_km_per_s": 3.56, "debye_temperature_K": 378, "minimum_lattice_thermal_conductivity_W_per_m_K": 0.86}, "ground_state": {"method": "r²SCAN", "program": "dft", "energy_above_hull_meV_per_atom": 24, "magnetic_order": "none"}, "run_times": {"this_property": ["r²SCAN relaxation in a fixed cell for the elastic constants, 9 runs (12 atoms, 80 k-points): from 11 s (3 steps) to 24 s (6 steps) on 16 vCPUs (AMD EPYC), summing to 2.6 min."]}}